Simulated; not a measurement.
{"formula": "C14H16O", "space_group": "P-1", "property": "Bader charges", "method": {"name": "r²SCAN+rVV10, with Bader's analysis of the density", "program": "our DFT code", "known_error": "In our tests on over 100 crystals, our DFT code's and VASP's mean charges of an element differed by 0.01 e in the median, and by about 0.3 e at most, in perchlorates, where our DFT code's match a calculation with all the electrons."}, "notes": ["Sites are numbered by element in the order of the structure's list, and are given only where an element's atoms differ by 0.05 e or more.", "A Bader charge is not an oxidation state: in a salt it's usually smaller, and in an alloy it also counts how the atoms share the space.", "Our own script averages the atoms' charges, and gives any maximum of the density on a bond between two like atoms of a non-metal or metalloid to those atoms.", "The remaining notes are on the crystal's structure and ground state.", "In a crystal of molecules, the gap in r²SCAN+rVV10 was typically 35 to 45% narrower than by G₀W₀ in our tests."], "values": {"mean_charges_e": {"C": 0.06, "H": 0.02, "O": -1.2}, "charges_of_unlike_sites_e": {"C1": -0.01, "C2": 0.03, "C3": 0.99, "C4": 0.03, "C5": 0.01, "C6": -0.06, "C7": -0.04, "C8": -0.03, "C9": 0.02, "C10": -0.04, "C11": -0.04, "C12": -0.05, "C13": 0.04, "C14": 0.02, "H1": 0.05, "H2": -0.01, "H3": 0.03, "H4": -0.01, "H5": 0.01, "H6": -0.01, "H7": 0.08, "H8": -0.01, "H9": 0.05, "H10": 0.08, "H11": 0.07, "H12": 0.02, "H13": -0.01, "H14": -0.01, "H15": 0.02, "H16": 0.01}, "mean_basin_volumes_Å3": {"C": 9.2, "H": 6.6, "O": 16.5}}, "structure": {"cell": {"a": 7.245, "b": 7.995, "c": 9.047, "alpha": 83.52, "beta": 80.81, "gamma": 80.62}, "sites": [["C", "2i", 0.1863, 0.0981, 0.1076], ["C", "2i", 0.1853, 0.8922, 0.3393], ["C", "2i", 0.2234, 0.1207, 0.9381], ["C", "2i", 0.2219, 0.9117, 0.1682], ["C", "2i", 0.2421, 0.3971, 0.1214], ["C", "2i", 0.2397, 0.295, 0.8673], ["C", "2i", 0.246, 0.3257, 0.7112], ["C", "2i", 0.2527, 0.4269, 0.9537], ["C", "2i", 0.2665, 0.184, 0.3471], ["C", "2i", 0.2656, 0.4855, 0.6399], ["C", "2i", 0.274, 0.587, 0.8799], ["C", "2i", 0.2802, 0.6166, 0.7251], ["C", "2i", 0.2977, 0.2109, 0.1757], ["C", "2i", 0.306, 0.9967, 0.4044], ["H", "2i", 0.0347, 0.146, 0.1377], ["H", "2i", 0.0351, 0.9353, 0.3768], ["H", "2i", 0.0961, 0.4391, 0.1725], ["H", "2i", 0.1193, 0.2355, 0.3883], ["H", "2i", 0.1328, 0.8393, 0.1218], ["H", "2i", 0.2141, 0.7577, 0.38], ["H", "2i", 0.2339, 0.2212, 0.6487], ["H", "2i", 0.2805, 0.9827, 0.5274], ["H", "2i", 0.2695, 0.5084, 0.5191], ["H", "2i", 0.2854, 0.6908, 0.9437], ["H", "2i", 0.2954, 0.743, 0.6717], ["H", "2i", 0.3302, 0.4772, 0.1604], ["H", "2i", 0.3568, 0.2581, 0.391], ["H", "2i", 0.3691, 0.8588, 0.1296], ["H", "2i", 0.4488, 0.1725, 0.137], ["H", "2i", 0.4557, 0.9488, 0.3706], ["O", "2i", 0.2397, 0.0009, 0.8612]], "relaxed_in": "r²SCAN+rVV10", "starting_structure": "a measured one from the Crystallography Open Database"}, "ground_state": {"method": "r²SCAN+rVV10", "program": "our DFT code", "energy_above_hull_meV_per_atom": 106, "magnetic_order": "none"}, "notes_on_the_results": {"notes": ["The remaining notes are on the crystal's structure and ground state.", "Its volume ends 7% smaller than in the measured structure from which it began. The calculation leaves out thermal and zero-point expansion."]}, "run_times": {"this_property": ["Our DFT code, r²SCAN+rVV10 single point with Bader charges (62 atoms, 80 k-points): 28 s on 16 vCPUs (AMD EPYC)."]}}